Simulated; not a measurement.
{"formula": "SrMg6Sn2", "space_group": "P4/mmm", "property": "plasma frequency and Fermi velocity", "method": {"name": "r²SCAN", "program": "The DFT code and BoltzTraP2 26.3.1", "known_error": "In our tests on 28 metals, its plasma frequencies missed the measured ones by 13% in the median and were mostly too high, most of all in the magnets Fe and FeSn, at 1.7 and 2.6 times the measured."}, "notes": ["BoltzTraP2 interpolated the bands from 228 irreducible k-points. The sums over the Fermi surface are at 300 K, without spin–orbit coupling. The plasma frequency is Drude's, unscreened. All electrons are taken to have one mean free path λ, which isn't calculated. Correlations that make electrons heavier are left out."], "values": {"plasma_frequency_eV": 4.67, "rms_fermi_velocity_1e5_m_per_s": 8.75, "resistivity_times_mean_free_path_1e-16_ohm_m2": 20.5, "lowest_plasma_frequency_eV": 4.54, "highest_plasma_frequency_eV": 4.92, "resistivity_times_mean_free_path_along_best_axis_1e-16_ohm_m2": 19.6, "resistivity_times_mean_free_path_along_worst_axis_1e-16_ohm_m2": 20.9}, "structure": {"cell": {"a": 4.643, "c": 10.774}, "sites": [["Sr", "1a", 0, 0, 0], ["Mg", "1b", 0, 0, 0.5], ["Mg", "1d", 0.5, 0.5, 0.5], ["Mg", "4i", 0, 0.5, 0.2982], ["Sn", "2h", 0.5, 0.5, 0.1372]], "relaxed_in": "r²SCAN", "starting_structure": "a calculated one from the Alexandria database"}, "ground_state": {"method": "r²SCAN", "program": "dft", "energy_above_hull_meV_per_atom": 49, "magnetic_order": "none"}, "notes_on_the_results": {"notes": ["The plasma frequency is 4.54 eV in the ab plane and 4.92 along c, with a root mean square of 4.67. On their own k-mesh, these sums have 0.28 states per eV and atom at the Fermi level.", "The resistivity times λ is 20.9 × 10⁻¹⁶ Ω m² in the ab plane and 19.6 along c, with a harmonic mean of 20.5."]}, "run_times": {"this_property": ["r²SCAN single point with band energies (9 atoms, 196 k-points, bands at 40 k-points): 12 s on 4 vCPUs (AMD EPYC).", "r²SCAN single point with band energies, 4 runs (9 atoms, 196 k-points): from 10 s (bands at 98 k-points) to 13 s (bands at 320 k-points) on 16 vCPUs (AMD EPYC), summing to 45 s.", "BoltzTraP2, band interpolation and Boltzmann transport, 3 runs (9 atoms, 5 bands): from 9 s (40 irreducible k-points) to 12 s (98 irreducible k-points) on 4 vCPUs (AMD EPYC), summing to 32 s.", "Together these used 15 vCPU-minutes."]}}